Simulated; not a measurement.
{"formula": "K2Ca(SO4)2·H2O", "space_group": "P2_1/m", "property": "phonon spectrum", "method": {"name": "harmonic phonons by finite displacements in r²SCAN", "program": "The DFT code for the forces and phonopy 4.13 for the interpolation, with our own scripts for the force constants and sums", "known_error": "In our tests of r²SCAN on insulators without moments, the highest optical frequency at Γ, without any longitudinal shift, was typically 1.3% from the measured one (91 crystals) and the entropy at 298 K 1.2% (62), with nine in ten within about 6 and 4%, but one soft polar mode was 30% too low."}, "notes": ["The force constants are from frozen waves at 8 distinct wavevectors, on a superlattice that is at least 12 Å across.", "The LO–TO splitting is from Born charges and ε∞ found by perturbation theory with r²SCAN.", "The optical frequencies at Γ are without the shift of the longitudinal modes.", "The sums over the modes are given whether or not the crystal survives to each temperature, and leave out anharmonicity and thermal expansion.", "An instability between the calculated wavevectors could be missed, as could a weak one to a uniform strain.", "The Debye temperature is that of a Debye spectrum with the same mean frequency, and can lie far from the usual one, which rests on the sound waves.", "The dispersion's lines are in the reciprocal axes of the conventional cell, and run from Γ up to the wave that doubles the primitive cell. A point with * is interpolated, which is least sure for the lowest branches, and can make a real mode imaginary. At ζ = 0 the longitudinal modes have their shift for that direction. Only the lowest and the highest modes are listed, and … stands for the rest.", "Wavevectors q are in the reciprocal axes of the conventional cell.", "The remaining notes are on the crystal's structure and ground state.", "The gap in r²SCAN is typically 20 to 30% too narrow, by our tests."], "structure": {"cell": {"a": 6.23, "b": 7.119, "c": 9.741, "beta": 103.94}, "sites": [["K", "4f", 0.1954, 0.0078, 0.3359], ["Ca", "2e", 0.3333, 0.25, 0.9673], ["H", "4f", 0.4038, 0.6397, 0.7518], ["S", "2e", 0.2665, 0.25, 0.6381], ["S", "2e", 0.8393, 0.25, 0.9886], ["O", "2e", 0.0182, 0.25, 0.1183], ["O", "2e", 0.0525, 0.25, 0.5314], ["O", "2e", 0.4499, 0.25, 0.5657], ["O", "2e", 0.5009, 0.25, 0.2231], ["O", "2e", 0.9427, 0.25, 0.8664], ["O", "4f", 0.2804, 0.0828, 0.7317], ["O", "4f", 0.3063, 0.5832, 0.0199]], "relaxed_in": "r²SCAN", "starting_structure": "a measured one from the Crystallography Open Database"}, "values": {"has_imaginary_modes": false, "highest_frequency_cm-1": 3503, "optical_frequencies_at_gamma_cm-1": [72, 74, 75, 76, 78, 86, 88, 91, 95, 100, 101, 109, 112, 118, 121, 121, 123, 131, 131, 133, 137, 138, 143, 148, 148, 148, 159, 164, 164, 176, 178, 182, 185, 186, 190, 204, 209, 210, 221, 249, 249, 250, 253, 282, 283, 420, 430, 433, 434, 465, 468, 486, 501, 590, 592, 592, 597, 600, 601, 602, 616, 624, 631, 634, 634, 648, 652, 782, 787, 788, 794, 975, 975, 997, 1001, 1077, 1083, 1085, 1114, 1115, 1121, 1136, 1138, 1139, 1140, 1169, 1189, 1645, 1648, 3452, 3456, 3466, 3467], "highest_longitudinal_frequency_at_gamma_cm-1": 3500, "frequencies_at_zone_boundary_cm-1": {"q = (0, 0, 1/2)": [27, 39, 52, 56, 67, 78, 82, 83, 85, 89, 90, 96, 98, 103, 106, 114, 116, 118, 119, 121, 122, 127, 135, 137, 139, 143, 148, 148, 150, 163, 163, 165, 179, 181, 184, 185, 190, 206, 208, 209, 221, 225, 248, 250, 250, 253, 282, 300, 420, 430, 433, 434, 465, 468, 487, 500, 592, 592, 594, 596, 599, 602, 606, 616, 626, 628, 635, 640, 647, 652, 787, 788, 797, 799, 975, 975, 997, 1001, 1076, 1084, 1086, 1116, 1121, 1132, 1138, 1138, 1138, 1159, 1179, 1207, 1646, 1647, 3455, 3456, 3466, 3466], "q = (1/2, 0, 0)": [43, 56, 66, 70, 71, 81, 83, 84, 89, 89, 96, 99, 104, 104, 110, 112, 116, 117, 119, 124, 129, 130, 131, 133, 138, 146, 153, 156, 160, 164, 167, 168, 178, 184, 186, 198, 204, 206, 212, 214, 217, 220, 247, 248, 250, 254, 291, 293, 420, 428, 435, 437, 466, 466, 482, 489, 591, 594, 598, 598, 599, 602, 603, 612, 626, 627, 632, 635, 657, 661, 785, 788, 789, 789, 975, 975, 998, 1000, 1074, 1084, 1095, 1106, 1108, 1126, 1127, 1144, 1151, 1167, 1177, 1217, 1646, 1647, 3452, 3461, 3466, 3466], "q = (1/2, 0, 1/2)": [47, 65, 70, 71, 73, 78, 85, 86, 86, 90, 96, 100, 100, 105, 108, 115, 118, 118, 121, 122, 123, 126, 132, 138, 142, 143, 146, 155, 156, 159, 163, 166, 179, 188, 188, 196, 204, 210, 210, 214, 215, 220, 248, 249, 250, 259, 291, 296, 419, 429, 434, 438, 466, 466, 481, 488, 589, 594, 598, 599, 600, 602, 603, 612, 625, 627, 633, 634, 656, 661, 786, 787, 789, 790, 975, 975, 998, 1000, 1075, 1083, 1095, 1105, 1109, 1127, 1129, 1140, 1154, 1167, 1176, 1214, 1645, 1647, 3455, 3457, 3466, 3466], "q = (0, 1/2, 0)": [53, 53, 65, 65, 78, 78, 83, 83, 93, 93, 95, 95, 108, 108, 113, 113, 117, 117, 125, 125, 134, 134, 136, 136, 147, 147, 152, 152, 157, 157, 166, 166, 176, 176, 183, 183, 199, 199, 207, 207, 220, 220, 236, 236, 254, 254, 289, 289, 427, 427, 435, 435, 465, 465, 493, 493, 591, 591, 596, 596, 605, 605, 610, 610, 633, 633, 638, 638, 653, 653, 784, 784, 792, 792, 974, 974, 999, 999, 1085, 1085, 1121, 1121, 1129, 1129, 1132, 1132, 1152, 1152, 1175, 1175, 1645, 1645, 3445, 3445, 3499, 3499], "q = (0, 1/2, 1/2)": [55, 55, 58, 58, 75, 75, 83, 83, 90, 90, 99, 99, 107, 107, 119, 119, 125, 125, 126, 126, 132, 132, 135, 135, 146, 146, 151, 151, 157, 157, 167, 167, 176, 176, 182, 182, 192, 192, 210, 210, 220, 220, 232, 232, 254, 254, 294, 294, 428, 428, 435, 435, 465, 465, 493, 493, 591, 591, 596, 596, 605, 605, 609, 609, 631, 631, 638, 638, 652, 652, 789, 789, 791, 791, 974, 974, 999, 999, 1088, 1088, 1113, 1113, 1124, 1124, 1130, 1130, 1160, 1160, 1178, 1178, 1645, 1645, 3444, 3444, 3496, 3496], "q = (1/2, 1/2, 1/2)": [63, 63, 75, 75, 77, 77, 86, 86, 98, 98, 103, 103, 104, 104, 116, 116, 123, 123, 127, 127, 131, 131, 138, 138, 147, 147, 149, 149, 162, 162, 169, 169, 174, 174, 187, 187, 207, 207, 216, 216, 223, 223, 235, 235, 246, 246, 298, 298, 425, 425, 440, 440, 466, 466, 484, 484, 591, 591, 596, 596, 605, 605, 606, 606, 630, 630, 635, 635, 659, 659, 787, 787, 790, 790, 975, 975, 999, 999, 1087, 1087, 1099, 1099, 1115, 1115, 1135, 1135, 1163, 1163, 1191, 1191, 1644, 1644, 3443, 3443, 3491, 3491], "q = (1/2, 1/2, 0)": [66, 66, 78, 78, 80, 80, 87, 87, 94, 94, 100, 100, 103, 103, 113, 113, 119, 119, 126, 126, 129, 129, 141, 141, 147, 147, 153, 153, 161, 161, 169, 169, 175, 175, 193, 193, 206, 206, 216, 216, 222, 222, 234, 234, 245, 245, 298, 298, 425, 425, 439, 439, 466, 466, 484, 484, 591, 591, 597, 597, 606, 606, 606, 606, 630, 630, 635, 635, 660, 660, 784, 784, 791, 791, 975, 975, 999, 999, 1088, 1088, 1098, 1098, 1111, 1111, 1147, 1147, 1157, 1157, 1189, 1189, 1645, 1645, 3443, 3443, 3492, 3492]}, "dispersion_cm-1": {"(ζ, 0, 0)": {"ζ = 0": [0, 0, 0, 72, 75, 75, 76, 78, 86, 88, 91, 95, 100, 101, 112, 117, 118, "…", 1650, 3452, 3463, 3466, 3466], "ζ = 1/4*": [31, 35, 62, 62, 73, 78, 81, 82, 84, 93, 95, 96, 100, 105, 107, "…", 1649, 3452, 3462, 3466, 3466], "ζ = 1/2": [43, 56, 66, 70, 71, 81, 83, 84, 89, 89, 96, 99, 104, 104, 110, "…", 1647, 3452, 3461, 3466, 3466]}, "(0, ζ, 0)": {"ζ = 0": [0, 0, 0, 73, 74, 75, 76, 78, 86, 88, 92, 95, 100, 103, 109, 112, 118, "…", 1648, 3452, 3456, 3466, 3500], "ζ = 1/4*": [30, 34, 57, 70, 74, 78, 83, 83, 86, 90, 94, 98, 102, 106, 110, "…", 1647, 3448, 3449, 3483, 3503], "ζ = 1/2": [53, 53, 65, 65, 78, 78, 83, 83, 93, 93, 95, 95, 108, 108, 113, 113, 117, 117, 125, 125, 134, 134, 136, 136, 147, 147, 152, 152, 157, 157, "…", 1152, 1152, 1175, 1175, 1645, 1645, 3445, 3445, 3499, 3499]}, "(0, 0, ζ)": {"ζ = 0": [0, 0, 0, 72, 75, 76, 76, 78, 86, 88, 91, 95, 100, 101, 112, 112, 118, "…", 1648, 3452, 3458, 3466, 3466], "ζ = 1/4*": [17, 24, 41, 62, 65, 76, 81, 85, 87, 88, 89, 93, 102, 106, 108, "…", 1648, 3453, 3457, 3466, 3466], "ζ = 1/2": [27, 39, 52, 56, 67, 78, 82, 83, 85, 89, 90, 96, 98, 103, 106, "…", 1647, 3455, 3456, 3466, 3466]}}, "density_of_states": {"bin_width_cm-1": 200, "percent_of_modes": [39, 11, 13, 14, 4, 13, 1, 0, 2, 0, 0, 0, 0, 0, 0, 0, 0, 4]}, "mean_frequency_cm-1": 597, "mean_frequency_by_element_cm-1": {"K": 121, "Ca": 203, "H": 1707, "S": 681, "O": 481}, "debye_temperature_of_the_mean_frequency_K": 1145, "widest_gap_cm-1": 1793, "branch_groups": [{"branches": 48, "range_cm-1": [0, 316], "kinetic_energy_percent": {"O": 53, "K": 25, "Ca": 12}}, {"branches": 4, "range_cm-1": [419, 441], "kinetic_energy_percent": {"O": 99}}, {"branches": 2, "range_cm-1": [464, 468], "kinetic_energy_percent": {"O": 99}}, {"branches": 2, "range_cm-1": [481, 501], "kinetic_energy_percent": {"O": 99}}, {"branches": 8, "range_cm-1": [589, 616], "kinetic_energy_percent": {"O": 74, "S": 20}}, {"branches": 6, "range_cm-1": [624, 661], "kinetic_energy_percent": {"O": 59, "H": 25, "S": 15}}, {"branches": 4, "range_cm-1": [782, 806], "kinetic_energy_percent": {"H": 94}}, {"branches": 2, "range_cm-1": [974, 975], "kinetic_energy_percent": {"O": 100}}, {"branches": 2, "range_cm-1": [997, 1001], "kinetic_energy_percent": {"O": 100}}, {"branches": 12, "range_cm-1": [1074, 1220], "kinetic_energy_percent": {"O": 55, "S": 45}}, {"branches": 2, "range_cm-1": [1644, 1650], "kinetic_energy_percent": {"H": 94}}, {"branches": 4, "range_cm-1": [3443, 3503], "kinetic_energy_percent": {"H": 94}}], "zero_point_energy_meV_per_atom": 111.0, "vibrational_free_energy_meV_per_atom": {"50 K": 111, "100 K": 109, "200 K": 98, "298 K": 80, "600 K": -3, "1000 K": -164}, "vibrational_entropy_J_per_K_mol_atoms": {"50 K": 2.0, "100 K": 6.4, "200 K": 14.0, "298 K": 19.9, "600 K": 32.8, "1000 K": 43.9}, "isochoric_heat_capacity_J_per_K_mol_atoms": {"50 K": 4.2, "100 K": 8.7, "200 K": 13.2, "298 K": 16.1, "600 K": 20.6, "1000 K": 22.7}, "isochoric_specific_heat_at_298_K_J_per_g_K": 0.783, "mean_on_site_force_constant_N_per_m": {"K": 39, "Ca": 114, "H": 265, "S": 1248, "O": 377}, "rms_displacement_along_one_axis_at_298_K_Å": {"K": 0.143, "Ca": 0.101, "H": 0.176, "S": 0.1, "O": 0.135}, "rms_displacement_along_one_axis_at_0_K_Å": {"K": 0.064, "Ca": 0.051, "H": 0.138, "S": 0.046, "O": 0.069}, "rms_displacement_by_axis_at_298_K_Å": {"K": {"a": 0.164, "b": 0.124, "c": 0.144}, "Ca": {"a": 0.099, "b": 0.096, "c": 0.108}, "H": {"a": 0.173, "b": 0.168, "c": 0.187}, "S": {"a": 0.1, "b": 0.1, "c": 0.1}, "O": {"a": 0.135, "b": 0.134, "c": 0.136}}}, "measured": ["Measured: standard entropy 326 J/(mol K) for K2Ca(SO4)2(H2O) (syngenite, 298 K)."], "ground_state": {"method": "r²SCAN", "program": "dft", "energy_above_hull_meV_per_atom": 0, "magnetic_order": "none"}, "notes_on_the_results": {"notes": ["The zone's boundary is listed only where a wave doubles the cell. The softest mode there has 50% of its kinetic energy on O, 22% on S, 16% on Ca and 11% on K, and moves the atoms mostly along a."]}, "run_times": {"this_property": ["r²SCAN single point (32 atoms, 32 k-points): 21 s on 4 vCPUs (AMD EPYC).", "r²SCAN single point, 236 runs: from 9 s (32 atoms, 32 k-points) to 25 s (64 atoms, 16 k-points) on 16 vCPUs (AMD EPYC), summing to 65 min.", "r²SCAN DFPT permittivity and Born charges with their ground state (32 atoms, 24 k-points, further k-points of its own for the field's response): 24 s on 16 vCPUs (AMD EPYC).", "phonopy, phonon spectrum and thermal properties from given force constants (32 atoms): 9 s on 4 vCPUs (AMD EPYC).", "phonopy, phonon density of states from given force constants (32 atoms): 4 s on 4 vCPUs (AMD EPYC).", "phonopy, phonon dispersion from given force constants (32 atoms): 2 s on 4 vCPUs (AMD EPYC).", "Together these used 18 vCPU-hours."]}}